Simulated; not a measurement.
{"formula": "ZnO", "space_group": "R3m", "property": "phonon spectrum", "method": {"name": "harmonic phonons by finite displacements in r²SCAN", "program": "The DFT code for the forces and phonopy 4.13 for the interpolation, with our own scripts for the force constants and sums", "known_error": "In our tests of r²SCAN on insulators without moments, the highest optical frequency at Γ, without any longitudinal shift, was typically 1.3% from the measured one (91 crystals) and the entropy at 298 K 1.2% (62), with nine in ten within about 6 and 4%, but one soft polar mode was 30% too low."}, "notes": ["The force constants are from frozen waves at 8 distinct wavevectors, on a superlattice that is at least 12 Å across.", "The LO–TO splitting is from Born charges and ε∞ found by perturbation theory with r²SCAN.", "The optical frequencies at Γ are without the shift of the longitudinal modes.", "The sums over the modes are given whether or not the crystal survives to each temperature, and leave out anharmonicity and thermal expansion.", "An instability between the calculated wavevectors could be missed, as could a weak one to a uniform strain.", "The Debye temperature is that of a Debye spectrum with the same mean frequency, and can lie far from the usual one, which rests on the sound waves.", "The dispersion's lines are in the reciprocal axes of the conventional cell, and run from Γ up to the wave that doubles the primitive cell. A point with * is interpolated, which is least sure for the lowest branches, and can make a real mode imaginary. At ζ = 0 the longitudinal modes have their shift for that direction.", "Wavevectors q are in the reciprocal axes of the conventional cell.", "The remaining notes are on the crystal's structure and ground state.", "The gap of an oxide of Zn, Cd, In or tetravalent Sn in r²SCAN is often half the real one."], "structure": {"cell": {"a": 3.229, "c": 23.531}, "sites": [["Zn", "3a", 0, 0, 0], ["Zn", "3a", 0, 0, 0.2221], ["Zn", "3a", 0, 0, 0.4444], ["O", "3a", 0, 0, 0.0839], ["O", "3a", 0, 0, 0.3062], ["O", "3a", 0, 0, 0.5283]], "relaxed_in": "r²SCAN", "starting_structure": "a calculated one from the Open Quantum Materials Database"}, "values": {"has_imaginary_modes": false, "highest_frequency_cm-1": 564, "optical_frequencies_at_gamma_cm-1": [79, 79, 82, 82, 227, 227, 382, 395, 395, 420, 420, 422, 422, 550, 553], "highest_longitudinal_frequency_at_gamma_cm-1": 564, "frequencies_at_zone_boundary_cm-1": {"q = (0, 0, 3/2)": [49, 49, 50, 50, 90, 90, 132, 132, 261, 403, 403, 406, 406, 430, 430, 547, 557, 561], "q = (1/2, 0, 1/2)": [86, 105, 123, 124, 130, 148, 245, 256, 267, 432, 433, 465, 466, 466, 483, 541, 546, 549], "q = (0, 1/2, 1)": [99, 102, 103, 127, 131, 156, 245, 256, 266, 439, 443, 444, 457, 475, 487, 538, 545, 551]}, "dispersion_cm-1": {"(ζ, 0, 0)": {"ζ = 0": [0, 0, 0, 79, 79, 82, 82, 227, 227, 382, 395, 420, 420, 422, 422, 550, 553, 564], "ζ = 3/8*": [83, 102, 114, 125, 137, 146, 220, 251, 255, 426, 428, 454, 465, 472, 480, 542, 544, 555], "ζ = 3/4": [70, 76, 99, 108, 113, 161, 186, 207, 242, 414, 417, 436, 442, 452, 492, 531, 554, 560], "ζ = 9/8*": [55, 57, 69, 97, 98, 114, 121, 173, 251, 405, 407, 415, 426, 437, 451, 543, 554, 560], "ζ = 3/2": [99, 102, 103, 127, 131, 156, 245, 256, 266, 439, 443, 444, 457, 475, 487, 538, 545, 551]}, "(ζ, ζ, 0)": {"ζ = 0": [0, 0, 0, 79, 79, 82, 82, 227, 227, 382, 395, 420, 420, 422, 422, 550, 553, 564], "ζ = 1/6*": [78, 97, 121, 128, 139, 141, 180, 233, 234, 411, 432, 453, 456, 472, 474, 540, 541, 556], "ζ = 1/4": [109, 125, 131, 133, 152, 160, 223, 248, 251, 436, 457, 465, 466, 487, 495, 535, 535, 544], "ζ = 1/3*": [103, 120, 135, 150, 163, 175, 237, 246, 253, 443, 453, 460, 487, 504, 518, 524, 529, 532], "ζ = 1/2": [99, 102, 103, 127, 131, 156, 245, 256, 266, 439, 443, 444, 457, 475, 487, 538, 545, 551]}, "(0, 0, ζ)": {"ζ = 0": [0, 0, 0, 79, 79, 82, 82, 227, 227, 395, 395, 420, 420, 422, 422, 549, 553, 559], "ζ = 3/8*": [13, 13, 36, 75, 75, 85, 85, 208, 242, 396, 396, 417, 417, 425, 425, 549, 554, 559], "ζ = 3/4*": [26, 26, 68, 68, 70, 88, 88, 185, 253, 398, 398, 413, 413, 427, 427, 548, 556, 560], "ζ = 9/8*": [39, 39, 60, 60, 89, 89, 102, 160, 259, 400, 400, 409, 409, 429, 429, 547, 557, 560], "ζ = 3/2": [49, 49, 50, 50, 90, 90, 132, 132, 261, 403, 403, 406, 406, 430, 430, 547, 557, 561]}}, "density_of_states": {"bin_width_cm-1": 40, "percent_of_modes": [0, 3, 15, 14, 4, 6, 8, 0, 0, 1, 11, 16, 6, 16, 1]}, "mean_frequency_cm-1": 318, "mean_frequency_by_element_cm-1": {"Zn": 185, "O": 452}, "debye_temperature_of_the_mean_frequency_K": 611, "widest_gap_cm-1": 115, "branch_groups": [{"branches": 9, "range_cm-1": [0, 267], "kinetic_energy_percent": {"Zn": 91}}, {"branches": 9, "range_cm-1": [382, 564], "kinetic_energy_percent": {"O": 91}}], "zero_point_energy_meV_per_atom": 59.2, "vibrational_free_energy_meV_per_atom": {"50 K": 59, "100 K": 57, "200 K": 46, "298 K": 27, "600 K": -68, "1000 K": -251}, "vibrational_entropy_J_per_K_mol_atoms": {"50 K": 1.8, "100 K": 6.2, "200 K": 14.8, "298 K": 22.1, "600 K": 37.4, "1000 K": 49.7}, "isochoric_heat_capacity_J_per_K_mol_atoms": {"50 K": 4.0, "100 K": 9.0, "200 K": 16.2, "298 K": 19.9, "600 K": 23.5, "1000 K": 24.4}, "isochoric_specific_heat_at_298_K_J_per_g_K": 0.49, "mean_on_site_force_constant_N_per_m": {"Zn": 177, "O": 205}, "rms_displacement_along_one_axis_at_298_K_Å": {"Zn": 0.088, "O": 0.085}, "rms_displacement_along_one_axis_at_0_K_Å": {"Zn": 0.043, "O": 0.054}, "rms_displacement_by_axis_at_298_K_Å": {"Zn": {"c": 0.089, "perpendicular to c": 0.087}, "O": {"c": 0.086, "perpendicular to c": 0.084}}}, "measured": ["Measured on ZnO (P63mc): Debye temperature 416 K.", "Measured on ZnO (wurtzite, P63mc): Debye temperature 416 K (calorimetric, low-temperature limit).", "Measured on ZnO (wurtzite, P63mc): Debye temperature 416 K (extrapolated to 0 K).", "Measured on ZnO (wurtzite, P63mc): heat capacity 41.05 J/(mol K) (298 K).", "Measured on ZnO (wurtzite, P63mc): heat capacity 40.2 J/(mol K) (298 K).", "Measured on ZnO (wurtzite, P63mc): heat capacity 40.2 J/(mol K), or 20.1 J/(K·mol of atoms) (298 K).", "Measured on ZnO (P63mc): highest zone-centre phonon 551.7 cm⁻¹ (single crystal, 10 K, inelastic neutron scattering).", "Measured on ZnO (P63mc): highest zone-centre phonon 552 cm⁻¹ (the silent B1 mode, at 10 K, by inelastic neutron scattering, on a single crystal).", "Measured on ZnO (P63mc): standard entropy 44 J/(mol K) (298 K).", "Measured on ZnO (P63mc): standard entropy 10.4 cal/(mol K) (298 K, heat capacity integration).", "Measured on ZnO (zincite, P63mc): standard entropy 43.9 J/(mol K) (298 K).", "Measured on ZnO (wurtzite, P63mc): zone-centre LO phonon 583 cm⁻¹ (E1 (E perpendicular to c)).", "Measured on ZnO (wurtzite, P63mc): zone-centre LO phonon 574 cm⁻¹ (A1 (E parallel to c)).", "Measured on ZnO (wurtzite, P63mc): zone-centre LO phonon 579 cm⁻¹ (A1, Raman)."], "ground_state": {"method": "r²SCAN", "program": "dft", "energy_above_hull_meV_per_atom": 0, "magnetic_order": "none"}, "notes_on_the_results": {"notes": ["The zone's boundary is listed only where a wave doubles the cell. The softest mode there has 82% of its kinetic energy on Zn and 18% on O, and moves the atoms mostly perpendicular to c."]}, "run_times": {"this_property": ["r²SCAN single point, 13 runs (6 atoms, 512 k-points): 11 to 21 s each on 4 vCPUs (AMD EPYC), summing to 4.1 min.", "r²SCAN single point, 72 runs: from 10 s (12 atoms, 256 k-points) to 32 s (24 atoms, 128 k-points) on 16 vCPUs, summing to 23 min.", "r²SCAN DFPT permittivity and Born charges with their ground state (6 atoms, 432 k-points, further k-points of its own for the field's response): 25 s on 16 vCPUs (AMD EPYC).", "phonopy, phonon spectrum and thermal properties from given force constants (6 atoms): 2 s on 4 vCPUs (AMD EPYC).", "phonopy, phonon density of states from given force constants (6 atoms): 2 s on 4 vCPUs (AMD EPYC).", "phonopy, phonon dispersion from given force constants (6 atoms): 2 s on 4 vCPUs (AMD EPYC).", "Together these used 6.5 vCPU-hours."]}}